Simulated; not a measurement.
{"series": "The ions of YCl₃₋ₙBrₙ, in the gas", "what_changes": "the number of Cl ligands that Br replaces, n", "about": "These values are gathered from the members' own records, and the series may have further members that aren't given here. A pair of members is compared in the methods that have both. The methods disagree on it if two put it in opposite orders, each by more than any stated margin, and it's otherwise too close to tell if one is within that margin. Signs are counted likewise. A percentage is null where the mean size is within the margin. Agreement between methods doesn't show that they're right.", "quantities": [{"quantity": "the vertical ionisation energy, in eV", "methods_and_checks": ["Single points in PySCF, in a triple-zeta basis with diffuse functions (quadruple zeta for CCSD(T)), on ωB97X-D3(BJ) structures, with a shared spin–orbit shift and, unless the value is vertical, zero-point energy. A member may never have been made. The check that follows covers only the members that are marked as within it. On 24 measured vertical ionisation energies of transition metals' compounds (d⁰ and d¹⁰ halides and oxides, metallocenes and two carbonyls), ωB97M-V is off by a mean of 0.22 eV (2.3%), which passes the limit of 5% that was set beforehand, as do its trends."], "members": [{"member": "YCl3", "ωB97M-V": 11.57, "PBE0-D3(BJ)": 10.98, "r²SCAN-D4": 10.68, "B2GP-PLYP-D3(BJ)": 11.35, "CCSD(T)": 11.66}, {"member": "YCl2Br", "ωB97M-V": 10.89, "PBE0-D3(BJ)": 10.58, "r²SCAN-D4": 10.33, "B2GP-PLYP-D3(BJ)": 10.9, "CCSD(T)": 10.97}, {"member": "YBr3", "ωB97M-V": 10.7, "PBE0-D3(BJ)": 10.15, "r²SCAN-D4": 9.91, "B2GP-PLYP-D3(BJ)": 10.47, "CCSD(T)": 10.74}], "agreement": {"margin": 0.05, "all methods": {"on_each_member's_sign": {"agree": 3, "disagree": 0}, "on_each_pair's_order": {"agree": 3, "disagree": 0}}, "PBE0-D3(BJ) against ωB97M-V": {"on_each_member's_sign": {"agree": 3, "disagree": 0}, "on_each_pair's_order": {"agree": 3, "disagree": 0}, "mean_difference": -0.483, "mean_absolute_difference_as_percent_of_the_mean_size": 4.4, "mean_absolute_difference_in_changes_between_members_as_percent_of_their_mean_size": 32.2}, "r²SCAN-D4 against ωB97M-V": {"on_each_member's_sign": {"agree": 3, "disagree": 0}, "on_each_pair's_order": {"agree": 3, "disagree": 0}, "mean_difference": -0.747, "mean_absolute_difference_as_percent_of_the_mean_size": 6.8, "mean_absolute_difference_in_changes_between_members_as_percent_of_their_mean_size": 37.9}, "B2GP-PLYP-D3(BJ) against ωB97M-V": {"on_each_member's_sign": {"agree": 3, "disagree": 0}, "on_each_pair's_order": {"agree": 3, "disagree": 0}, "mean_difference": -0.147, "mean_absolute_difference_as_percent_of_the_mean_size": 1.4, "mean_absolute_difference_in_changes_between_members_as_percent_of_their_mean_size": 27.6}, "CCSD(T) against ωB97M-V": {"on_each_member's_sign": {"agree": 3, "disagree": 0}, "on_each_pair's_order": {"agree": 3, "disagree": 0}, "mean_difference": 0.07, "mean_absolute_difference_as_percent_of_the_mean_size": 0.6, "mean_absolute_difference_in_changes_between_members_as_percent_of_their_mean_size": 5.7}}}, {"quantity": "the adiabatic ionisation energy, in eV", "methods_and_checks": ["Single points in PySCF, in a triple-zeta basis with diffuse functions (quadruple zeta for CCSD(T)), on ωB97X-D3(BJ) structures, with a shared spin–orbit shift and, unless the value is vertical, zero-point energy. A member may never have been made. Each ion has the lowest form that any start reached. Other isomers weren't searched for, and may lie lower. The check that follows covers only the members that are marked as within it. On 23 measured adiabatic ionisation energies of transition metals' compounds (small oxides, carbonyls, Cp compounds and three monofluorides), ωB97M-V is off by a mean of 0.22 eV (2.9%), which passes the limit of 5% that was set beforehand, as do its trends."], "members": [{"member": "YCl3", "ωB97M-V": 10.6, "PBE0-D3(BJ)": 10.4, "r²SCAN-D4": 10.32, "B2GP-PLYP-D3(BJ)": 10.6, "CCSD(T)": 10.72}, {"member": "YCl2Br", "ωB97M-V": 10.17, "PBE0-D3(BJ)": 10.01, "r²SCAN-D4": 9.96, "B2GP-PLYP-D3(BJ)": 10.19, "CCSD(T)": 10.3}, {"member": "YBr3", "ωB97M-V": 9.88, "PBE0-D3(BJ)": 9.69, "r²SCAN-D4": 9.66, "B2GP-PLYP-D3(BJ)": 9.87, "CCSD(T)": 10.0}], "agreement": {"margin": 0.05, "all methods": {"on_each_member's_sign": {"agree": 3, "disagree": 0}, "on_each_pair's_order": {"agree": 3, "disagree": 0}}, "PBE0-D3(BJ) against ωB97M-V": {"on_each_member's_sign": {"agree": 3, "disagree": 0}, "on_each_pair's_order": {"agree": 3, "disagree": 0}, "mean_difference": -0.183, "mean_absolute_difference_as_percent_of_the_mean_size": 1.8, "mean_absolute_difference_in_changes_between_members_as_percent_of_their_mean_size": 5.6}, "r²SCAN-D4 against ωB97M-V": {"on_each_member's_sign": {"agree": 3, "disagree": 0}, "on_each_pair's_order": {"agree": 3, "disagree": 0}, "mean_difference": -0.237, "mean_absolute_difference_as_percent_of_the_mean_size": 2.3, "mean_absolute_difference_in_changes_between_members_as_percent_of_their_mean_size": 9.7}, "B2GP-PLYP-D3(BJ) against ωB97M-V": {"on_each_member's_sign": {"agree": 3, "disagree": 0}, "on_each_pair's_order": {"agree": 3, "disagree": 0}, "mean_difference": 0.00333, "mean_absolute_difference_as_percent_of_the_mean_size": 0.1, "mean_absolute_difference_in_changes_between_members_as_percent_of_their_mean_size": 4.2}, "CCSD(T) against ωB97M-V": {"on_each_member's_sign": {"agree": 3, "disagree": 0}, "on_each_pair's_order": {"agree": 3, "disagree": 0}, "mean_difference": 0.123, "mean_absolute_difference_as_percent_of_the_mean_size": 1.2, "mean_absolute_difference_in_changes_between_members_as_percent_of_their_mean_size": 1.4}}}, {"quantity": "the adiabatic electron affinity, in eV", "methods_and_checks": ["Single points in PySCF, in a triple-zeta basis with diffuse functions (quadruple zeta for CCSD(T)), on ωB97X-D3(BJ) structures, with a shared spin–orbit shift and, unless the value is vertical, zero-point energy. A member may never have been made. Each ion has the lowest form that any start reached. Other isomers weren't searched for, and may lie lower. The check that follows covers only the members that are marked as within it. On 36 measured adiabatic electron affinities of transition metals' compounds (mostly oxides and carbonyls, with only two halides), ωB97M-V is off by a mean of 0.20 eV (9.8%), which passes the limit of 12% that was set beforehand, as do its trends."], "members": [{"member": "YCl3", "ωB97M-V": 1.45, "PBE0-D3(BJ)": 1.54, "r²SCAN-D4": 1.59, "B2GP-PLYP-D3(BJ)": 1.52, "CCSD(T)": 1.55}, {"member": "YCl2Br", "ωB97M-V": 1.51, "PBE0-D3(BJ)": 1.59, "r²SCAN-D4": 1.64, "B2GP-PLYP-D3(BJ)": 1.57, "CCSD(T)": 1.6}, {"member": "YBr3", "ωB97M-V": 1.61, "PBE0-D3(BJ)": 1.68, "r²SCAN-D4": 1.73, "B2GP-PLYP-D3(BJ)": 1.65, "CCSD(T)": 1.7}], "agreement": {"margin": 0.05, "all methods": {"on_each_member's_sign": {"agree": 3, "disagree": 0}, "on_each_pair's_order": {"agree": 2, "disagree": 0, "too_close_to_tell": 1}}, "PBE0-D3(BJ) against ωB97M-V": {"on_each_member's_sign": {"agree": 3, "disagree": 0}, "on_each_pair's_order": {"agree": 2, "disagree": 0, "too_close_to_tell": 1}, "mean_difference": 0.08, "mean_absolute_difference_as_percent_of_the_mean_size": 5.3, "mean_absolute_difference_in_changes_between_members_as_percent_of_their_mean_size": 12.5}, "r²SCAN-D4 against ωB97M-V": {"on_each_member's_sign": {"agree": 3, "disagree": 0}, "on_each_pair's_order": {"agree": 2, "disagree": 0, "too_close_to_tell": 1}, "mean_difference": 0.13, "mean_absolute_difference_as_percent_of_the_mean_size": 8.5, "mean_absolute_difference_in_changes_between_members_as_percent_of_their_mean_size": 12.5}, "B2GP-PLYP-D3(BJ) against ωB97M-V": {"on_each_member's_sign": {"agree": 3, "disagree": 0}, "on_each_pair's_order": {"agree": 2, "disagree": 0, "too_close_to_tell": 1}, "mean_difference": 0.0567, "mean_absolute_difference_as_percent_of_the_mean_size": 3.7, "mean_absolute_difference_in_changes_between_members_as_percent_of_their_mean_size": 18.8}, "CCSD(T) against ωB97M-V": {"on_each_member's_sign": {"agree": 3, "disagree": 0}, "on_each_pair's_order": {"agree": 2, "disagree": 0, "too_close_to_tell": 1}, "mean_difference": 0.0933, "mean_absolute_difference_as_percent_of_the_mean_size": 6.1, "mean_absolute_difference_in_changes_between_members_as_percent_of_their_mean_size": 6.3}}}, {"quantity": "the peak of the total cross section for ionisation by electrons, in Å²", "methods_and_checks": ["The binary-encounter-Bethe (BEB) model, on PySCF's Hartree–Fock orbitals with its threshold moved to DFT's ionisation energy, or on G₀W₀'s levels from ωB97X-D3(BJ). Both have core potentials beyond Ne. On 1 measured peak cross section of a transition metal's compound, BEB on Hartree–Fock's levels is off by 0.30 Å² (2.0%), but that is too few to judge."], "members": [{"member": "YCl3", "BEB on Hartree–Fock's levels": 13.1, "BEB on G₀W₀'s levels": 14.6}, {"member": "YCl2Br", "BEB on Hartree–Fock's levels": 13.9, "BEB on G₀W₀'s levels": 15.5}, {"member": "YBr3", "BEB on Hartree–Fock's levels": 15.6, "BEB on G₀W₀'s levels": 17.3}], "agreement": {"BEB on G₀W₀'s levels against BEB on Hartree–Fock's levels": {"on_each_member's_sign": {"agree": 3, "disagree": 0}, "on_each_pair's_order": {"agree": 3, "disagree": 0}, "mean_difference": 1.6, "mean_absolute_difference_as_percent_of_the_mean_size": 11.3, "mean_absolute_difference_in_changes_between_members_as_percent_of_their_mean_size": 8.0}}}, {"quantity": "the mean static electronic polarisability, in Å³", "methods_and_checks": ["ωB97M-V without its VV10 term, in PySCF, with all electrons in x2c-TZVPPall and diffuse functions. The polarisability is the electronic part alone, from the dipole in small static fields. The check that follows covers only the members that are marked as within it. On 16 measured polarisabilities (of hydrides, halides, three metallocenes and OsO4), ωB97M-V is off by a mean of 0.31 Å³ (3.6%), which passes the limit of 6% that was set beforehand, as do its trends."], "members": [{"member": "YCl3", "ωB97M-V": 11.7}, {"member": "YCl2Br", "ωB97M-V": 12.9}, {"member": "YBr3", "ωB97M-V": 15.4}]}]}